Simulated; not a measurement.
{"formula": "Rb2AlBr5", "space_group": "I4mm", "property": "relaxed structure and formation energy", "method": {"name": "r²SCAN+rVV10", "program": "dft"}, "notes": ["A learned potential took the relaxation's first steps, and DFT finished it. No distortion of lower symmetry was looked for, except any that an order of spins or orbitals brings, so the crystal may be unstable against one.", "The hull is built from a list of measured and predicted phases of these elements, in the same method. Most of those were relaxed by a learned potential and then loosely by DFT, which in a few left the potential's cell as it was.", "A label such as Br1 counts that element's sites, in the structure's order.", "The formation energy is relative to bcc Rb, fcc Al and solid Br₂.", "Our list of phases has no other structure of this formula, so none was compared.", "The gap of a halide in r²SCAN+rVV10 is typically 25 to 35% too narrow, by our tests."], "structure": {"cell": {"a": 7.635, "c": 9.621}, "sites": [["Rb", "4b", 0, 0.5, 0], ["Al", "2a", 0, 0, 0.2027], ["Br", "2a", 0, 0, 0.962], ["Br", "8c", 0.2231, 0.2231, 0.2548]], "relaxed_in": "r²SCAN+rVV10", "before_relaxation": {"source": "a calculated one from the Alexandria database", "space_group": "I4mm", "cell": {"a": 7.896, "c": 9.901}, "sites": [["Rb", "4b", 0, 0.5, 0], ["Al", "2a", 0, 0, 0.205], ["Br", "2a", 0, 0, 0.9683], ["Br", "8c", 0.2176, 0.2176, 0.2577]]}}, "values": {"formation_energy_eV_per_atom": -1.645, "energy_above_hull_meV_per_atom": 42, "cohesive_energy_eV_per_atom": 3.25, "band_gap_eV": 3.75, "gap_is_direct": true, "least_direct_gap_eV": 3.75, "density_g_per_cm3": 3.54, "volume_Å3_per_atom": 35.05, "magnetic_order": "none", "dimensions_of_bonding": 3, "is_polar": true, "nearest_neighbours_Å": {"Al–Br": 2.32, "Rb–Br": 3.6}, "neighbours": {"Rb": "10 Br (4 at 3.60, 4 at 3.66 and 2 at 3.83 Å)", "Al": "5 Br (1 at 2.32 and 4 at 2.46 Å) [AlBr₅ square pyramid]", "Br1": "1 Al at 2.32 Å and 4 Rb at 3.83 Å", "Br2": "1 Al at 2.46 Å and 4 Rb (2 at 3.60 and 2 at 3.66 Å)"}, "lowest_mixture_of_other_formulas": [{"formula": "RbAlBr4", "space_group": "P2/c", "share_of_atoms": 0.75, "formation_energy_eV_per_atom": -1.587, "structure_is_by_analogy": true}, {"formula": "RbBr", "space_group": "Pm-3m", "share_of_atoms": 0.25, "formation_energy_eV_per_atom": -1.985, "structure_is_from": "the Materials Project"}], "energy_above_that_mixture_meV_per_atom": 42}, "notes_on_the_results": {"notes": ["The RbBr in the mixture lies 3 meV per atom below its usual form, which is in space group Fm-3m (COD 9009737).", "No moments survive from a start with parallel spins.", "The band gap is direct, at Γ."], "on_the_method": {"known_error": "On compounds with a large volume per atom in our tests, it missed measured formation enthalpies by 0.06 eV per atom and volumes by 1.7% on average. Its competing phases and elements may have used any of our builds. Put on one zero, their energies agreed within 0.13 meV per atom in nine of ten, but about one magnetic run in fifty ended in another state."}}, "run_times": {"relaxation_and_ground_state": ["The learned potential PET-MAD, first guess at the structure, which DFT may not use (8 atoms): 6 s on 4 vCPUs (AMD EPYC).", "r²SCAN+rVV10 single point (8 atoms, 32 k-points, spin-polarised): 13 s on 4 vCPUs (Intel Xeon).", "r²SCAN+rVV10 relaxation (8 atoms, 32 k-points, 6 steps): 24 s on 4 vCPUs (Intel Xeon).", "r²SCAN+rVV10 relaxation (8 atoms, 5×5×5 k-mesh, 2 steps): 7 s on 16 vCPUs (Intel Xeon).", "r²SCAN+rVV10 single point with band energies, 2 runs (8 atoms, 45 k-points): 11 s (bands at 37 k-points) and 12 s (bands at 3 k-points) on 4 vCPUs (Intel Xeon).", "Together these used 6.3 vCPU-minutes."]}}